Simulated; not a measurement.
{"formula": "C10Cl8", "space_group": "P2_1/c", "property": "self-trapping of a carrier as a small polaron", "of": {"carrier": "hole"}, "method": {"name": "r²SCAN+rVV10 supercell at one k-point, searched from several distortions in PBEsol, with the carrier's self-interaction avoided by taking its energy from an orbital of the distorted, neutral cell and its forces from a run with a twentieth of it", "program": "VASP 6.6.1, with our DFT code for the permittivities", "known_error": "In 34 cases in oxides and halides, of which only three were free holes, it agreed with measurement on whether a carrier traps itself."}, "notes": ["Only a few of the crystal's bonds and sites were distorted, so a trap elsewhere isn't ruled out.", "The remaining notes are on the crystal's structure and ground state.", "In a crystal of molecules, the gap in r²SCAN+rVV10 was typically 35 to 45% narrower than by G₀W₀ in our tests."], "values": {"trapping_energy_eV": 0.0}, "structure": {"cell": {"a": 9.655, "b": 7.086, "c": 19.317, "beta": 111.02}, "sites": [["C", "4e", 0.0334, 0.1245, 0.2373], ["C", "4e", 0.0578, 0.1752, 0.1162], ["C", "4e", 0.0946, 0.6797, 0.4181], ["C", "4e", 0.1075, 0.1294, 0.316], ["C", "4e", 0.1248, 0.1243, 0.1924], ["C", "4e", 0.1238, 0.6185, 0.3006], ["C", "4e", 0.1855, 0.6376, 0.3769], ["C", "4e", 0.2596, 0.1053, 0.3477], ["C", "4e", 0.277, 0.0723, 0.2267], ["C", "4e", 0.3433, 0.0636, 0.3029], ["Cl", "4e", 0.0176, 0.1822, 0.3759], ["Cl", "4e", 0.1608, 0.2435, 0.5662], ["Cl", "4e", 0.1757, 0.7356, 0.5099], ["Cl", "4e", 0.2454, 0.5694, 0.2563], ["Cl", "4e", 0.3487, 0.1178, 0.4417], ["Cl", "4e", 0.3726, 0.6151, 0.4226], ["Cl", "4e", 0.3777, -0.0074, 0.1754], ["Cl", "4e", 0.4748, 0.4986, 0.156]], "relaxed_in": "r²SCAN+rVV10", "starting_structure": "a measured one from the Crystallography Open Database"}, "ground_state": {"method": "r²SCAN+rVV10", "program": "our DFT code", "energy_above_hull_meV_per_atom": 128, "magnetic_order": "none"}, "notes_on_the_results": {"notes": ["The supercell has 144 atoms, and its images lie 12.0 Å apart. In that cell, at one mean-value k-point, away from Γ, VASP relaxed seven starting distortions with PBEsol, in which none bound the hole, and then the likeliest of them with r²SCAN+rVV10. In r²SCAN+rVV10, at that k-point, the undistorted cell's highest filled orbital is 61% on C and 39% on Cl, counting only what lies within spheres about the atoms.", "No self-trapped hole was found. From the likeliest starting structure it spread too far to count as localised in both functionals, even when the forces that it exerts on the atoms were artificially increased. So the trapping energy is given as 0. A large polaron, wider than the cell, isn't ruled out.", "A starting distortion around a single atom was calculated for C, and for no other element. A lower state may have been missed, since the starting structures covered three of the ten sites of C and none of the eight sites of Cl."]}, "run_times": {"this_property": ["Our DFT code, r²SCAN single point, 2 runs (72 atoms): 8 s (8 k-points) and 27 s (36 k-points) on 16 vCPUs (Intel Xeon).", "Our DFT code, r²SCAN single point with band energies, 3 runs (72 atoms, 8 k-points): from 51 s (bands at 37 k-points) to 74 s (bands at 38 k-points) on 16 vCPUs, summing to 3.1 min.", "Our DFT code, r²SCAN DFPT Γ-point phonons, permittivity and Born charges with their ground state (72 atoms, 12 k-points, further k-points of its own for the field's response): 8.0 min on 16 vCPUs (Intel Xeon)."]}}